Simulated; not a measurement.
{"formula": "YWN3", "space_group": "C2/c", "property": "point defect", "of": {"defect": "interstitial N"}, "method": {"name": "r²SCAN supercell at one k-point, searched from several starting structures in PBEsol, relaxed in VASP, given its energies by single points in our DFT code, corrected for its size, and set against HSE06's band edges", "program": "VASP 6.6.1 for the supercells' structures, with our DFT code for their energies, our DFT code for the band edges and the permittivity, and pydefect 0.10.1 for the correction", "known_error": "This sort of defect wasn't checked systematically, but donors' levels deeper than 0.1 eV were 0.4 eV from measured ones on average, and anion vacancies' 0.6 eV; formation energies were 0.5 eV off for Schottky and Frenkel pairs, nearly all in halides, and a like calculation of neutral oxygen vacancies was 0.8 eV off. All those tests but the oxygen vacancies' had VASP's energies for the supercells, and not our DFT code's. The cells weren't relaxed again in our DFT code, which would usually change the energies only slightly. A capture's relaxation and emission peak are more sensitive to that."}, "notes": ["Charges from +3 to −3 were calculated, in a supercell of 60 atoms whose images lie 9.5 Å apart. There, at one mean-value k-point, away from Γ, VASP relaxed 24 defect structures with PBEsol, and then, with r²SCAN, the best at each charge that the defect held. A relaxation stops, often at its first step in the second functional, once it is predicted to gain under 4 meV more in the first or 8 meV in the second, and that gain is counted. One that runs out of steps may have up to 50 meV left. The size correction (after Kumagai and Oba) uses a static permittivity of 13.3 to 17.0 by axis.", "N₂ is taken as no richer than at 1000 K and 1 bar, and all else is at 0 K.", "The remaining notes are on the crystal's structure and ground state.", "The gap in r²SCAN is typically 20 to 30% too narrow, by our tests."], "caution": "Some of these results are doubtful; see the notes after them.", "structure": {"cell": {"a": 10.997, "b": 9.484, "c": 6.237, "beta": 111.24}, "sites": [["Y", "4e", 0, 0.0893, 0.25], ["Y", "4e", 0, 0.7059, 0.25], ["W", "8f", 0.2091, 0.4093, 0.2321], ["N", "8f", 0.1112, 0.1097, 0.6535], ["N", "8f", 0.133, 0.2417, 0.154], ["N", "8f", 0.143, 0.5011, 0.4436]], "relaxed_in": "r²SCAN", "starting_structure": "a calculated one from the Materials Project"}, "values": {"host_band_gap_eV": 3.38, "stable_charges": [3, 1, 0, -1, -3], "further_charges_may_be_stable": true, "transition_levels": [{"charges": "+3/+1", "above_valence_band_eV": 0.96, "below_conduction_band_eV": 2.42}, {"charges": "+1/0", "above_valence_band_eV": 1.45, "below_conduction_band_eV": 1.93}, {"charges": "0/-1", "above_valence_band_eV": 1.81, "below_conduction_band_eV": 1.57}, {"charges": "-1/-3", "above_valence_band_eV": 2.92, "below_conduction_band_eV": 0.45}], "formation_energy_with_fermi_level_at_valence_band_top_eV": {"+3": 0.3, "+2": 1.31, "+1": 2.22, "0": 3.66, "-1": 5.47, "-2": 8.81, "-3": 11.31}, "formation_energy_with_fermi_level_in_mid_gap_eV": 3.66, "growth_for_these_energies": {"favours_the_defect": "most", "chemical_potentials_from_elements_at_0_K_eV": {"N": -1.03}, "in_equilibrium_with": ["N₂ gas at 1000 K and 1 bar"]}, "opposite_growth": {"chemical_potentials_from_elements_at_0_K_eV": {"N": -1.06}, "in_equilibrium_with": ["elemental W", "solid YN from the Materials Project"], "adds_to_formation_energy_eV": 0.03}, "unpaired_electrons": {"+3": 0, "+1": 0, "0": 1, "-1": 0, "-3": 0}}, "ground_state": {"method": "r²SCAN", "program": "our DFT code", "energy_above_hull_meV_per_atom": 14, "magnetic_order": "none"}, "notes_on_the_results": {"notes": ["Aligned by the mean electrostatic potential, HSE06's valence-band top lies 0.44 eV below r²SCAN's, and its conduction-band bottom 0.25 eV above r²SCAN's, whose gap is 2.69 eV with the supercell's settings. These values leave out spin–orbit coupling, which narrows the ground state's gap by 0.02 eV. Unless it is said below, a deep level stays put while those edges move, so its depth changes by that edge's shift.", "The formation energies and levels are from single points in our DFT code with r²SCAN, at the same k-point, on the structures that VASP relaxed: the perfect cell's and the defect's at charges of +3, +2, +1, 0, −1, −2 and −3, and also as the trapped hole distorts it. The elements' energies are our DFT code's too, as the chemical potentials are. The structures, the spins, the orbitals that decide which states count and the relaxation that follows a capture are VASP's. So are r²SCAN's own gap and band edges above.", "The level (+3/+1) takes more than one electron at once, but there the charge +2 lies 0.05 eV higher, so near that a negative U isn't shown. The level (−1/−3) takes more than one electron at once (negative U), and there the charge −2 lies 0.42 eV higher.", "At a charge of −3, it has 2 W at 1.97 to 2.05 Å and 1 Y at 2.35 Å, and one N atom has moved 1.2 Å away from it. At a charge of −1, it has 1 N at 1.49 Å. At a charge of 0, with one unpaired electron and 70% of the atoms' spin on two N, it has 1 N at 1.39 Å. At a charge of +1, it has 1 N at 1.27 Å. At a charge of +3, it has 2 N at 1.33 Å, and one Y atom has moved 1.1 Å away from it.", "From its element at 0 K, whatever else that would form, it costs 1.03 eV less.", "The search stops at a charge of +3, though the defect has more electrons to lose. So a level may be missing, and the formation energy too high where the Fermi level is low.", "Each charge's spin was chosen at a k-point that splits degenerate levels, and in PBEsol unless another came close there, so a higher one may be the true one. Only its likeliest places were calculated, so a lower one may have been missed. Only the nearest neighbours are listed, so longer bonds may be left out. HSE06 often makes so wide a gap too narrow, by a few tenths of an eV or, in the widest, by over 2 eV, so levels may lie further from one edge or both than is given, and one just inside the true gap may be missed. The edges' error also passes into the formation energies of charged states, and of those with a shallow or localised carrier.", "At some charges this defect may be lower with a carrier that traps itself beside it, since such a trap wasn't sought at every charge. So the values that this is likeliest to change aren't given, and the others are for the structures that were found.", "The remaining notes are on the crystal's structure and ground state.", "The crystal lies 14 meV per atom above another structure of this formula, one from our own calculations in space group Pnma."]}, "run_times": {"this_property": ["Our DFT code, r²SCAN single point, 10 runs: from 11 s (20 atoms, 36 k-points) to 72 s (61 atoms, 1 k-point, spin-polarised, charged cell) on 4 vCPUs (Intel Xeon), summing to 7.1 min.", "Our DFT code, HSE06 single point with band energies (20 atoms, 36 k-points, bands at 7 k-points): 3.3 min on 16 vCPUs (AMD EPYC).", "Our DFT code, r²SCAN single point with band energies, 2 runs (20 atoms, 75 k-points): 19 s (bands at 4 k-points) and 52 s (bands at 13 k-points) on 4 vCPUs (Intel Xeon).", "Our DFT code, r²SCAN DFPT Γ-point phonons, permittivity and Born charges with their ground state (20 atoms, 48 k-points, further k-points of its own for the field's response): 5 s on one H100 GPU.", "pydefect, finite-size charge corrections, 36 runs: 2 to 5 s each on 4 vCPUs, summing to 1.7 min.", "Its runs, timed or not, include those on the perfect crystal, and any on an element, but not those behind its hull of competing phases."]}}